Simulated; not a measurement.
{"formula": "La4ZnAl3", "space_group": "P4/mmm", "property": "electric field gradients and quadrupole couplings", "method": {"name": "r²SCAN", "program": "dft", "known_error": "In our tests on 74 crystals, 83 quadrupole couplings of various elements lay typically 10% from the measured ones, and within 25% four times in five, though small ones can be far off."}, "notes": ["The gradients are for atoms at rest. Vzz is the tensor's principal value of largest size. A coupling is the size of eQVzz/h, for the isotope's tabulated quadrupole moment Q (Stone, IAEA, INDC(NDS)-0833, 2021). A site's number counts its element's sites in the structure's order."], "caution": "Some of these results are doubtful; see the notes after them.", "structure": {"cell": {"a": 3.754, "c": 15.572}, "sites": [["La", "2g", 0, 0, 0.122], ["La", "2g", 0, 0, 0.3739], ["Zn", "1c", 0.5, 0.5, 0], ["Al", "1d", 0.5, 0.5, 0.5], ["Al", "2h", 0.5, 0.5, 0.2458]], "relaxed_in": "r²SCAN", "starting_structure": "a guess, made by putting other elements into a known structure and scaling its cell"}, "values": {"sites": {"La1": {"Vzz_1e21_V_per_m2": -0.78, "asymmetry": 0.0, "isotope": "139La", "quadrupole_coupling_size_MHz": 3.87, "highest_NQR_line_MHz": 0.829}, "La2": {"Vzz_1e21_V_per_m2": -3.77, "asymmetry": 0.0, "isotope": "139La", "quadrupole_coupling_size_MHz": 18.8, "highest_NQR_line_MHz": 4.02}, "Zn": {"Vzz_1e21_V_per_m2": 0.89, "asymmetry": 0.0, "isotope": "67Zn", "quadrupole_coupling_size_MHz": 2.62, "highest_NQR_line_MHz": 0.785}, "Al1": {"Vzz_1e21_V_per_m2": -0.52, "asymmetry": 0.0, "Vzz_axis": "along c", "isotope": "27Al", "quadrupole_coupling_size_MHz": 1.85, "highest_NQR_line_MHz": 0.554}, "Al2": {"Vzz_1e21_V_per_m2": -0.72, "asymmetry": 0.0, "Vzz_axis": "along c", "isotope": "27Al", "quadrupole_coupling_size_MHz": 2.55, "highest_NQR_line_MHz": 0.765}}}, "ground_state": {"method": "r²SCAN", "program": "dft", "energy_above_hull_meV_per_atom": 66, "magnetic_order": "none"}, "notes_on_the_results": {"notes": ["By Löwdin's projections, Al1's p orbital along the axis of Vzz holds 0.73 electrons, and the two across it 0.69 each on average; Al2's p orbital along the axis of Vzz holds 0.76 electrons, and the two across it 0.69 each on average. These counts move charge from anions to cations, so they compare only between sites with like neighbours, and to about 0.03 electron. In our tests an imbalance of under 0.2 electron followed the gradient poorly.", "At La1, La2 and Zn, a coarser mesh of k-points may change the gradient by up to a quarter, or by 0.04 × 10²¹ V/m² where it is small."]}, "run_times": {"this_property": ["r²SCAN single point with electric field gradients (8 atoms, 1,936 k-points): 15 s on 16 vCPUs (AMD EPYC).", "r²SCAN single point with electric field gradients (8 atoms, 864 k-points): 22 s on 4 vCPUs (AMD EPYC).", "r²SCAN single point (8 atoms, 392 k-points): 20 s on 4 vCPUs (AMD EPYC).", "Together these used 6.8 vCPU-minutes."]}}